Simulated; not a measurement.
{"formula": "Sr2PrCu2GaO7", "space_group": "Ima2", "property": "altermagnetism and spin splitting", "method": {"name": "r²SCAN+U (U = 3 eV on Cu)", "program": "our DFT code", "known_error": "Its classing of a given order agreed with a second analysis for all 137 antiferromagnets in our tests, and r²SCAN overstated the largest splitting by 40% in the one metal that we set against photoemission (Yang et al., arXiv:2405.12575)."}, "notes": ["These values belong to the calculated collinear order, which may well not be the real one, and another order would have others.", "A mean splitting is over a k-mesh with points where symmetry allows no splitting, which in our tests made it typically 5% too low, and can hide most of a small one.", "The class leaves out the moments of the 4f electrons that are held in the core, and so holds only while those have no order of their own.", "The remaining notes are on the crystal's structure and ground state.", "Pr is calculated as trivalent, with its 4f electrons held in the core, so their moment and levels are left out. Its PAW file is pslibrary's, regenerated with an added f projector that was set by agreement with VASP.", "Pr's filled 4f level can really lie above the anions' bands, and narrow the gap greatly.", "In our tests on ten oxides and oxychlorides of divalent Cu, the gap in r²SCAN with a U missed measured ones by 0.4 eV on average, and was from 1.0 too narrow to 0.4 too wide.", "r²SCAN+U can choose the wrong magnetic order, or give one to a crystal that really has none."], "caution": "Some of these results are doubtful; see the notes after them.", "structure": {"cell": {"a": 22.993, "b": 5.569, "c": 5.456}, "sites": [["Sr", "8c", 0.1527, 0.0183, 0], ["Pr", "4a", 0, 0, 0.0039], ["Cu", "8c", 0.078, 0.5011, 0.0042], ["Ga", "4b", 0.25, 0.5711, 0.9659], ["O", "4b", 0.25, 0.6263, 0.6226], ["O", "8c", 0.0669, 0.248, 0.2528], ["O", "8c", 0.0696, 0.7505, 0.755], ["O", "8c", 0.1776, 0.0485, 0.5302]], "relaxed_in": "r²SCAN+U (U = 3 eV on Cu)", "starting_structure": "a calculated one from the Materials Project"}, "values": {"is_altermagnet_without_4f_moments": true, "largest_spin_moment_within_a_sphere_without_4f_moments_μB": 0.6, "wave_type": "d", "mean_splitting_in_the_top_1_eV_of_filled_states_eV": 0.007, "mean_splitting_in_the_bottom_1_eV_of_empty_states_eV": 0.002, "largest_splitting_in_those_filled_states_eV": 0.048, "is_clearly_below_other_sorts_of_order": false, "best_other_order_less_best_altermagnet_meV_per_magnetic_atom": 0.0}, "ground_state": {"method": "r²SCAN+U", "program": "our DFT code", "energy_above_hull_meV_per_atom": 0, "magnetic_order_without_4f_moments": "antiferromagnetic"}, "notes_on_the_results": {"notes": ["In the calculated order, spins are opposed in all of the Cu–Cu pairs at 3.59 Å and in all at 3.89 Å. The real crystal's pattern can be another.", "It is an altermagnet, of d-wave type. No translation or inversion takes one spin's atoms to the other's, but a twofold rotation does. So the two spins' bands are split, with a sign that changes across two surfaces through Γ. Of the orders that were searched, the best that isn't an altermagnet lies within 0.5 meV per Cu of it, which is too close to rank. That compares the best order of each sort on the structure and k-points of the search's rougher runs, and so leaves out what each gains by relaxing. The two oppose about the same shares of the near pairs of spins, so a list of orders by those shares may show them as one. An order that alternates from cell to cell is no altermagnet. For each of the 4 distinct ways to double the cell, the one that is most like this order was also run, with no atom moved from this order's own relaxed structure. The lowest of those, which alternates across the (100) planes, lies within 0.5 meV per Cu of it, which is too close to rank. The energy that is given for the best other order counts the lowest of the doubled cells too.", "The splittings leave out spin–orbit coupling, and are between each band and the same band of the other spin at its k-point. The largest splitting found in the top 1 eV of the filled states is 0.048 eV, between −0.98 and −0.93 eV from the valence top, at a point near k = (0, 0.33, 0.17). Bands are paired in order of energy, which understates a splitting where they cross. Here k is in the reciprocal axes of the conventional cell."]}, "run_times": {"this_property": ["Our DFT code, r²SCAN+U single point, 5 runs (spin-polarised): from 40 s (26 atoms, 72 k-points) to 4.6 min (52 atoms, 36 k-points) on 16 vCPUs (AMD EPYC), summing to 11 min."]}}